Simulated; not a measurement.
{"formula": "Hg4Te2SeS", "space_group": "I-42m", "property": "Seebeck coefficient against doping and temperature", "of": {"carriers": "electrons"}, "method": {"name": "Boltzmann equation at a constant relaxation time, on HSE06's bands with spin–orbit coupling, as our own script fitted them to its levels and r²SCAN's", "program": "The DFT code and BoltzTraP2 26.3.1", "known_error": "In our tests on five undoped semimetals at 300 K, it had the wrong sign in two, and missed the measured coefficients by 8 to 79 μV/K, while it gave another, Fe₂VAl, a false gap of about 1 eV. In later tests with the DFT code on ScAs and WSi₂, whose bands overlap by over 1 eV, it had the right signs, and missed their small coefficients by up to 7 μV/K. In our tests on 16 doped crystals with gaps under 1 eV in r²SCAN, it missed 66 measured coefficients by 20 μV/K in the median, and nine in ten by under 70."}, "notes": ["BoltzTraP2 interpolated the bands from 213 k-points that symmetry leaves distinct, and misses further points near the edges by about 2 meV.", "The undoped values hang on the gap, and the coefficient above all on the assumption that electrons and holes have the same relaxation time.", "Each mass is that of one parabolic band with as many electrons and the same conductivity or Seebeck coefficient. Those are of the electrons alone, and count the undoped crystal's own among them.", "The values without an axis are for grains of all orientations side by side.", "While one sign of carrier conducts, the coefficient depends on how the relaxation time changes with energy, and not on its length. The second set of values has scattering in proportion to the density of states, which in doped crystals missed measurements by more, nearly always falling short, and sometimes had the wrong sign.", "Doping only moves the Fermi level in the static crystal's bands, which is crude at 10²¹ per cm³. Phonon drag and polarons are left out, and whether the crystal can be so doped or so heated isn't calculated."], "caution": "Some of these results are doubtful; see the notes after them.", "structure": {"cell": {"a": 6.289, "c": 12.491}, "sites": [["Hg", "8i", 0.2425, 0.2425, 0.386], ["Te", "4d", 0, 0.5, 0.25], ["Se", "2a", 0, 0, 0], ["S", "2b", 0, 0, 0.5]], "relaxed_in": "r²SCAN+rVV10", "starting_structure": "a calculated one from the Alexandria database"}, "values": {"net_doping_per_cm3": [1e+18, 1e+19, 1e+20, 1e+21], "seebeck_coefficient_microvolt_per_K": {"300 K": [-84, -55, null, null], "600 K": [-64, -91, null, null], "900 K": [-56, -85, null, null]}, "seebeck_coefficient_with_scattering_by_density_of_states_microvolt_per_K": {"300 K": [-93, -22, null, null], "600 K": [-87, -49, null, null], "900 K": [-77, -59, null, null]}, "seebeck_coefficient_by_axis_microvolt_per_K": {"a": {"300 K": [-101, -53, null, null], "600 K": [-72, -89, null, null], "900 K": [-57, -83, null, null]}, "c": {"300 K": [-43, -60, null, null], "600 K": [-45, -94, null, null], "900 K": [-53, -87, null, null]}}, "conductivity_over_relaxation_time_1e18_per_ohm_m_s": {"300 K": [0.62, 2.6, null, null], "600 K": [1.6, 2.7, null, null], "900 K": [2.8, 3.5, null, null]}, "conductivity_over_relaxation_time_by_axis_1e18_per_ohm_m_s": {"a": {"300 K": [0.67, 2.8, null, null], "600 K": [1.6, 2.9, null, null], "900 K": [2.9, 3.6, null, null]}, "c": {"300 K": [0.52, 2.3, null, null], "600 K": [1.4, 2.4, null, null], "900 K": [2.6, 3.2, null, null]}}, "undoped_seebeck_coefficient_microvolt_per_K": {"300 K": -44, "600 K": -54, "900 K": -51}, "undoped_seebeck_coefficient_with_scattering_by_density_of_states_microvolt_per_K": {"300 K": -102, "600 K": -91, "900 K": -79}, "undoped_seebeck_coefficient_by_axis_microvolt_per_K": {"a": {"300 K": -77, "600 K": -64, "900 K": -53}, "c": {"300 K": 27, "600 K": -32, "900 K": -48}}, "undoped_conductivity_over_relaxation_time_1e18_per_ohm_m_s": {"300 K": 0.51, "600 K": 1.5, "900 K": 2.8}, "undoped_conductivity_over_relaxation_time_by_axis_1e18_per_ohm_m_s": {"a": {"300 K": 0.53, "600 K": 1.6, "900 K": 2.9}, "c": {"300 K": 0.48, "600 K": 1.4, "900 K": 2.6}}, "undoped_carriers_of_each_sign_per_cm3": {"300 K": 1.1e+18, "600 K": 4.3e+18, "900 K": 9.8e+18}, "fermi_level_above_the_conduction_band_bottom_eV": {"300 K": [0.04, 0.17, null, null], "600 K": [0.08, 0.16, null, null], "900 K": [0.12, 0.17, null, null]}, "conductivity_mass_in_electron_masses": {"300 K": [0.084, 0.11, null, null], "600 K": [0.1, 0.12, null, null], "900 K": [0.12, 0.13, null, null]}, "seebeck_mass_in_electron_masses": {"300 K": [0.084, 0.087, null, null], "600 K": [0.087, 0.091, null, null], "900 K": [0.096, 0.099, null, null]}, "highest_power_factor_over_relaxation_time_1e10_W_per_m_K2_s": {"300 K": 0.93, "600 K": 2.4, "900 K": 4.5}, "doping_at_that_power_factor_per_cm3": {"300 K": 4e+18, "600 K": 2e+19, "900 K": 6e+19}, "seebeck_coefficient_at_that_power_factor_microvolt_per_K": {"300 K": -85, "600 K": -79, "900 K": -71}, "gap_of_these_bands_eV": 0.0}, "ground_state": {"method": "r²SCAN+rVV10", "program": "dft", "energy_above_hull_meV_per_atom": 37, "magnetic_order": "none"}, "notes_on_the_results": {"notes": ["The bands are r²SCAN's, corrected by a fit to HSE06's own levels at 47 k-points. Near the edges the fit misses a point that is left out of it by about 10 meV, on average.", "The bands have next to no gap or overlap, against a gap of 0.01 eV in r²SCAN with spin–orbit coupling. A narrow gap or an overlap can change much with the method, and these results with it. HSE06 was made self-consistent on a thin k-mesh, which can widen a narrow gap by about 0.05 eV.", "Within 0.3 eV of their bottom, the conduction bands have minima at a point near k = (0, 0, 0.06) (2 valleys, in one spin–orbit branch) and at Γ (one valley, in one spin–orbit branch, 0.01 eV higher). Here k is in the reciprocal axes of the conventional cell. Valleys with a barrier of under 15 meV between them count as one. Where the coupling parts the spins, a valley that is named for a point may lie beside it.", "If the real crystal has a gap, even HSE06 may leave it too narrow or closed, since the structure was relaxed without one, which can move the bonds that set it.", "The undoped crystal's own electrons and holes change the coefficient by 10 μV/K or more up to 10¹⁸ per cm³ at 300 K, up to 10¹⁹ at 600 K and up to 10¹⁹ at 900 K, and the second set's often at heavier doping and lower temperature too. Those values hang on the gap, and on giving electrons and holes the same relaxation time.", "A null Seebeck coefficient at one doping is where the Fermi level would lie over 0.5 eV beyond the gap, which wasn't calculated.", "The highest power factor is sought among the dopings of 10¹⁷ to 10²¹ per cm³ that give the coefficient the carriers' own sign, and leave the Fermi level within 0.5 eV of the gap. At 300, 600 and 900 K its coefficient is under 100 μV/K in size, so the carriers' own conduction of heat would leave a poor thermoelectric.", "The remaining notes are on the crystal's structure and ground state.", "The ground state's bands, in r²SCAN+rVV10, touch or overlap only slightly, and that functional can close a real gap."]}, "run_times": {"this_property": ["r²SCAN single point, 2 runs (8 atoms): 5 s (36 k-points) and 31 s (392 k-points) on 4 vCPUs.", "r²SCAN single point with band energies, 2 runs (8 atoms, 200 k-points): 12 s (bands at 100 k-points) and 21 s (bands at 301 k-points) on 16 vCPUs (AMD EPYC).", "r²SCAN single point with band energies, 2 runs (8 atoms, 200 k-points): 15 s (bands at 3 k-points) and 18 s (bands at 6 k-points) on 4 vCPUs (AMD EPYC).", "r²SCAN+SOC single point with band energies, 8 runs (8 atoms, 200 k-points): from 20 s (bands at 11 k-points) to 72 s (bands at 112 k-points) on 16 vCPUs (AMD EPYC), summing to 4.7 min.", "Gaussian-process model of a hybrid's correction to the bands, 4 runs: 1 to 2 s each on 4 vCPUs, summing to 5 s.", "HSE06+SOC single point with band energies, 2 runs (8 atoms, 16 k-points, light settings): 3.9 min (bands at 18 k-points) and 4.0 min (bands at 12 k-points) on 16 vCPUs (AMD EPYC).", "HSE06+SOC single point with band energies (8 atoms, 16 k-points, bands at 12 k-points, light settings): 2.1 min on 16 vCPUs (AMD EPYC).", "BoltzTraP2, band interpolation and Boltzmann transport (8 atoms, 8 bands, 213 irreducible k-points): 7 s on 4 vCPUs (Intel Xeon).", "BoltzTraP2, band interpolation and search for valleys (8 atoms, 8 bands, 213 irreducible k-points): 7 s on 4 vCPUs (Intel Xeon).", "Together these used 4.2 vCPU-hours."]}}